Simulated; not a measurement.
{"formula": "Ba3In2WO9", "space_group": "Immm", "property": "electronic permittivity and Born charges", "method": {"name": "HSE06 perturbation theory, with the ions held, on the structure from r²SCAN", "program": "dft", "known_error": "In our tests of HSE06 on 19 crystals without moments, the electronic permittivity was typically 2% from the measured one, and at worst 35% too low."}, "notes": ["The indices and the reflectance, at normal incidence, hold well below the gap and above the vibrations, and the polarisability is by Clausius and Mossotti's relation. A single permittivity is a mean over directions, and the single index and the reflectance follow from the mean electronic permittivity. The principal indices are listed lowest first, and the birefringence is their spread.", "Tensors have x along a and y in the plane of a and b, and a Born tensor is that of the atom at its site's listed position, with a row for each direction of the field. An element's sites are numbered in the structure's order.", "The structure's stability wasn't tested in HSE06.", "The values leave out spin–orbit coupling.", "The remaining notes are on the crystal's structure and ground state.", "The gap in r²SCAN is typically 20 to 30% too narrow, by our tests."], "caution": "The crystal's structure or ground state is in some doubt; see the notes after the results.", "structure": {"cell": {"a": 5.891, "b": 8.334, "c": 17.685}, "sites": [["Ba", "4g", 0, 0.234, 0], ["Ba", "8l", 0, 0.2586, 0.3383], ["In", "2b", 0, 0.5, 0.5], ["In", "2c", 0.5, 0.5, 0], ["In", "4i", 0, 0, 0.1701], ["W", "4j", 0.5, 0, 0.3332], ["O", "4h", 0, 0.2424, 0.5], ["O", "8l", 0, 0.2694, 0.1714], ["O", "8m", 0.2495, 0, 0.0872], ["O", "8m", 0.2636, 0, 0.2563], ["O", "8m", 0.2713, 0, 0.4095]], "relaxed_in": "r²SCAN", "starting_structure": "a calculated one from the Materials Project"}, "values": {"electronic_permittivity": 4.22, "refractive_index": 2.05, "principal_refractive_indices": [2.052, 2.053, 2.056], "birefringence": 0.004, "reflectance_below_the_gap": 0.119, "electronic_polarisability_Å3_per_formula_unit": 26.8, "electronic_permittivity_tensor": [[4.21, 0, 0], [0, 4.23, 0], [0, 0, 4.21]], "born_charges_e": [{"site": "Ba1", "mean": 2.78, "tensor": [[2.65, 0, 0], [0, 2.76, 0], [0, 0, 2.93]]}, {"site": "Ba2", "mean": 2.75, "tensor": [[2.81, 0, 0], [0, 2.78, -0.07], [0, -0.04, 2.68]]}, {"site": "In1", "mean": 3.44, "tensor": [[3.28, 0, 0], [0, 3.44, 0], [0, 0, 3.59]]}, {"site": "In2", "mean": 4.0, "tensor": [[4.23, 0, 0], [0, 3.46, 0], [0, 0, 4.3]]}, {"site": "In3", "mean": 4.04, "tensor": [[4.0, 0, 0], [0, 4.23, 0], [0, 0, 3.89]]}, {"site": "W", "mean": 7.53, "tensor": [[7.62, 0, 0], [0, 7.55, 0], [0, 0, 7.43]]}, {"site": "O1", "mean": -2.4, "tensor": [[-2.13, 0, 0], [0, -2.78, 0], [0, 0, -2.29]]}, {"site": "O2", "mean": -2.72, "tensor": [[-1.79, 0, 0], [0, -4.63, 0.08], [0, 0.09, -1.73]]}, {"site": "O3", "mean": -2.45, "tensor": [[-2.53, 0, 0.27], [0, -2.22, 0], [0.31, 0, -2.58]]}, {"site": "O4", "mean": -2.72, "tensor": [[-3.24, 0, -1.4], [0, -1.79, 0], [-1.36, 0, -3.14]]}, {"site": "O5", "mean": -2.7, "tensor": [[-3.2, 0, 1.48], [0, -1.73, 0], [1.5, 0, -3.18]]}]}, "ground_state": {"method": "r²SCAN", "program": "dft", "energy_above_hull_meV_per_atom": 0, "magnetic_order": "none"}, "notes_on_the_results": {"notes": ["The remaining notes are on the crystal's structure and ground state.", "Learned potentials relaxed some other structures of this formula and put them higher, and DFT didn't calculate them, so one may still be lower."]}, "run_times": {"this_property": ["HSE06 single point (30 atoms, 9 k-points): 23 s on 16 vCPUs (Intel Xeon).", "HSE06 DFPT permittivity and Born charges with their ground state (30 atoms, 9 k-points): 9.0 min on 16 vCPUs (AMD EPYC).", "Together these used 2.5 vCPU-hours."]}}